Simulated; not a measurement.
{"formula": "TiNb6In2", "space_group": "C2/m", "property": "plasma frequency and Fermi velocity", "method": {"name": "r²SCAN", "program": "The DFT code and BoltzTraP2 26.3.1", "known_error": "In our tests on 28 metals, its plasma frequencies missed the measured ones by 13% in the median and were mostly too high, most of all in the magnets Fe and FeSn, at 1.7 and 2.6 times the measured."}, "notes": ["BoltzTraP2 interpolated the bands from 3578 irreducible k-points. The sums over the Fermi surface are at 300 K, without spin–orbit coupling. The plasma frequency is Drude's, unscreened. All electrons are taken to have one mean free path λ, which isn't calculated. Correlations that make electrons heavier are left out.", "These are the figures of the magnetic order that is given, and can change much with that order.", "The remaining notes are on the crystal's structure and ground state.", "r²SCAN can give a metal moments that are too large, or that the real one lacks, and can choose the wrong order."], "values": {"plasma_frequency_eV": 2.21, "rms_fermi_velocity_1e5_m_per_s": 2.11, "resistivity_times_mean_free_path_1e-16_ohm_m2": 23.0, "lowest_plasma_frequency_eV": 1.98, "highest_plasma_frequency_eV": 2.51, "resistivity_times_mean_free_path_along_best_axis_1e-16_ohm_m2": 17.9, "resistivity_times_mean_free_path_along_worst_axis_1e-16_ohm_m2": 28.5}, "structure": {"cell": {"a": 13.61, "b": 4.803, "c": 5.55, "beta": 111.9}, "sites": [["Ti", "2a", 0, 0, 0], ["Nb", "4i", 0.2309, 0, 0.1332], ["Nb", "4i", 0.3486, 0, 0.7049], ["Nb", "4i", 0.4446, 0, 0.2148], ["In", "4i", 0.119, 0, 0.5632]], "relaxed_in": "r²SCAN", "starting_structure": "a calculated one from the Alexandria database"}, "ground_state": {"method": "r²SCAN", "program": "dft", "energy_above_hull_meV_per_atom": 67, "magnetic_order": "antiferromagnetic"}, "notes_on_the_results": {"notes": ["The plasma frequency is 2.51 eV at 18° from c, 2.12 along b and 1.98 at 18° from the normal to the bc plane, with a root mean square of 2.21. On their own k-mesh, these sums have 0.79 states per eV and atom at the Fermi level.", "The resistivity times λ is 17.9 × 10⁻¹⁶ Ω m² at 14° from c, 25.6 along b and 28.5 at 14° from the normal to the bc plane, with a harmonic mean of 23.0."]}, "run_times": {"this_property": ["r²SCAN single point with band energies, 18 runs (18 atoms, 270 k-points, spin-polarised): from 40 s (bands at 68 k-points) to 2.5 min (bands at 448 k-points) on 16 vCPUs (AMD EPYC), summing to 27 min.", "BoltzTraP2, band interpolation and Boltzmann transport, 4 runs (18 atoms, 26 bands): from 6 s (68 irreducible k-points) to 12 s (1,314 irreducible k-points) on 4 vCPUs (AMD EPYC), summing to 30 s.", "BoltzTraP2, band interpolation and Boltzmann transport (18 atoms, 26 bands, 3,578 irreducible k-points): 49 s on 32 vCPUs (AMD EPYC).", "Together these used 7.6 vCPU-hours."]}}